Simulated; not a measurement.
{"formula": "Pt5TlAs", "space_group": "P4/mmm", "property": "Seebeck coefficient against doping and temperature", "of": {"carriers": "electrons"}, "method": {"name": "Boltzmann equation at a constant relaxation time, on HSE06's bands with spin–orbit coupling, as our own script fitted them to its levels and r²SCAN's", "program": "The DFT code and BoltzTraP2 26.3.1", "known_error": "In our tests on five undoped semimetals at 300 K, it had the wrong sign in two, and missed the measured coefficients by 8 to 79 μV/K, while it gave another, Fe₂VAl, a false gap of about 1 eV. In later tests with the DFT code on ScAs and WSi₂, whose bands overlap by over 1 eV, it had the right signs, and missed their small coefficients by up to 7 μV/K. Our only test on a doped crystal whose bands overlap by over 0.1 eV in r²SCAN was Cu₃SbSe₄, which is really a semiconductor, and there it missed measured coefficients by up to 370 μV/K."}, "notes": ["Each mass is that of one parabolic band with as many electrons and the same conductivity or Seebeck coefficient. Those are of the electrons alone, and count the undoped crystal's own among them.", "The values without an axis are for grains of all orientations side by side.", "While one sign of carrier conducts, the coefficient depends on how the relaxation time changes with energy, and not on its length. The second set of values has scattering in proportion to the density of states, which in doped crystals missed measurements by more, nearly always falling short, and sometimes had the wrong sign. Among undoped semimetals it had the measured sign in CoSi, NbP, NbAs, TaAs and ScAs, but on r²SCAN's bands not in Fe₂VAl.", "Doping only moves the Fermi level in the static crystal's bands, which is crude at 10²¹ per cm³. Phonon drag and polarons are left out, and whether the crystal can be so doped or so heated isn't calculated."], "caution": "Some of these results are doubtful; see the notes after them.", "values": {"net_doping_per_cm3": [1e+18, 1e+19, 1e+20, 1e+21], "seebeck_coefficient_microvolt_per_K": {"300 K": [-2, -2, -2, -4], "600 K": [-3, -3, -4, -11], "900 K": [-5, -5, -6, -17]}, "seebeck_coefficient_with_scattering_by_density_of_states_microvolt_per_K": {"300 K": [16, 16, 17, 13], "600 K": [17, 18, 20, 26], "900 K": [15, 15, 17, 30]}, "seebeck_coefficient_by_axis_microvolt_per_K": {"a": {"300 K": [-1, -1, -1, -4], "600 K": [-1, -1, -2, -11], "900 K": [-1, -1, -3, -18]}, "c": {"300 K": [-3, -3, -3, -4], "600 K": [-6, -6, -6, -10], "900 K": [-10, -10, -11, -17]}}, "conductivity_over_relaxation_time_1e18_per_ohm_m_s": {"300 K": [180, 180, 190, 190], "600 K": [190, 190, 190, 200], "900 K": [190, 190, 190, 200]}, "conductivity_over_relaxation_time_by_axis_1e18_per_ohm_m_s": {"a": {"300 K": [150, 150, 150, 160], "600 K": [150, 150, 150, 160], "900 K": [160, 160, 160, 170]}, "c": {"300 K": [250, 250, 250, 270], "600 K": [250, 250, 250, 270], "900 K": [250, 250, 250, 270]}}, "undoped_seebeck_coefficient_microvolt_per_K": {"300 K": -2, "600 K": -3, "900 K": -5}, "undoped_seebeck_coefficient_with_scattering_by_density_of_states_microvolt_per_K": {"300 K": 16, "600 K": 17, "900 K": 15}, "undoped_seebeck_coefficient_by_axis_microvolt_per_K": {"a": {"300 K": -1, "600 K": -1, "900 K": -1}, "c": {"300 K": -3, "600 K": -6, "900 K": -10}}, "undoped_conductivity_over_relaxation_time_1e18_per_ohm_m_s": {"300 K": 180, "600 K": 190, "900 K": 190}, "undoped_conductivity_over_relaxation_time_by_axis_1e18_per_ohm_m_s": {"a": {"300 K": 150, "600 K": 150, "900 K": 160}, "c": {"300 K": 250, "600 K": 250, "900 K": 250}}, "undoped_carriers_of_each_sign_per_cm3": {"300 K": 1.2e+21, "600 K": 1.2e+21, "900 K": 1.2e+21}, "fermi_level_above_the_conduction_band_bottom_eV": {"300 K": [0.68, 0.68, 0.7, 0.82], "600 K": [0.67, 0.68, 0.69, 0.81], "900 K": [0.67, 0.67, 0.68, 0.8]}, "conductivity_mass_in_electron_masses": {"300 K": [0.45, 0.45, 0.45, 0.51], "600 K": [0.45, 0.45, 0.46, 0.51], "900 K": [0.46, 0.46, 0.47, 0.51]}, "seebeck_mass_in_electron_masses": {"300 K": [0.7, 0.71, 0.74, 0.95], "600 K": [0.72, 0.72, 0.75, 1.1], "900 K": [0.79, 0.8, 0.83, 1.2]}, "highest_power_factor_over_relaxation_time_1e10_W_per_m_K2_s": {"300 K": 0.32, "600 K": 2.3, "900 K": 6.1}, "doping_at_that_power_factor_per_cm3": {"300 K": 1e+21, "600 K": 1e+21, "900 K": 1e+21}, "seebeck_coefficient_at_that_power_factor_microvolt_per_K": {"300 K": -4, "600 K": -11, "900 K": -17}, "overlap_of_these_bands_eV": 1.43}, "structure": {"cell": {"a": 4.035, "c": 7.202}, "sites": [["Pt", "1a", 0, 0, 0], ["Pt", "4i", 0, 0.5, 0.2912], ["Tl", "1c", 0.5, 0.5, 0], ["As", "1b", 0, 0, 0.5]], "relaxed_in": "r²SCAN", "starting_structure": "a calculated one from the Materials Project"}, "ground_state": {"method": "r²SCAN", "program": "dft", "energy_above_hull_meV_per_atom": 35, "magnetic_order": "none"}, "notes_on_the_results": {"notes": ["The bands are r²SCAN's, corrected by a fit to HSE06's own levels at 54 k-points. Near the edges the fit misses a point that is left out of it by about 12 meV, on average.", "The bands have an overlap of 1.43 eV, against an overlap of 1.11 eV in r²SCAN with spin–orbit coupling. A narrow gap or an overlap can change much with the method, and these results with it. HSE06 was made self-consistent on a thin k-mesh, which can widen a narrow gap by about 0.05 eV.", "Within 0.3 eV of their bottom, the conduction bands have minima at a point near k = (0.5, 0.44, 0) (one valley). Here k is in the reciprocal axes of the conventional cell. Valleys with a barrier of under 15 meV between them count as one.", "BoltzTraP2 interpolated the bands from 817 k-points that symmetry leaves distinct, and misses further points in and around the overlap by about 4 meV.", "If the real crystal has a gap, even HSE06 may leave it too narrow or closed, since the structure was relaxed without one, which can move the bonds that set it.", "The undoped crystal's own electrons and holes change the coefficient by 10 μV/K or more up to 10²¹ per cm³ at 300 K, up to 10²¹ at 600 K and up to 10²¹ at 900 K, and the second set's often at heavier doping and lower temperature too. Those values hang on the overlap, and on giving electrons and holes the same relaxation time.", "The undoped values hang on the overlap, and the coefficient above all on the assumption that electrons and holes have the same relaxation time. At 300, 600 and 900 K the two sets disagree even in its sign, so the bands alone don't settle it.", "The highest power factor is sought among the dopings of 10¹⁷ to 10²¹ per cm³ that give the coefficient the carriers' own sign, and leave the Fermi level within 0.5 eV of the overlap. At 300, 600 and 900 K it is still rising at one of those limits. At 300, 600 and 900 K its coefficient is under 100 μV/K in size, so the carriers' own conduction of heat would leave a poor thermoelectric."]}, "run_times": {"this_property": ["r²SCAN+SOC single point with band energies, 13 runs (7 atoms, 400 k-points): from 9 s (bands at 43 k-points) to 29 s (bands at 90 k-points) on 16 vCPUs, summing to 4.1 min.", "Gaussian-process model of a hybrid's correction to the bands, 4 runs: 1 to 2 s each on 4 vCPUs (AMD EPYC), summing to 6 s.", "HSE06+SOC single point with band energies, 3 runs (7 atoms, 32 k-points, light settings): from 30 s (bands at 13 k-points) to 35 s (bands at 18 k-points) on 16 vCPUs (AMD EPYC), summing to 97 s.", "BoltzTraP2, band interpolation and Boltzmann transport (7 atoms, 12 bands, 817 irreducible k-points): 48 s on 4 vCPUs (AMD EPYC).", "BoltzTraP2, band interpolation and search for valleys (7 atoms, 12 bands, 817 irreducible k-points): 39 s on 4 vCPUs (AMD EPYC).", "Together these used 98 vCPU-minutes."]}}